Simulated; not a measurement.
{"series": "Knocking atoms off fluorinated wurtzite ZnO(0001), with 5.6 bridging F per nm², along the normal", "what_changes": "the kicked atoms", "about": "These values are gathered from the members' own records, and the series may have further members that aren't given here. A pair of members is compared in the methods that have both. The methods disagree on it if two put it in opposite orders, each by more than any stated margin, and it's otherwise too close to tell if one is within that margin. Signs are counted likewise. A percentage is null where the mean size is within the margin. Agreement between methods doesn't show that they're right.", "quantities": [{"quantity": "the least kick that takes it off, in eV", "methods_and_checks": ["Molecular dynamics in r²SCAN in VASP, on few k-points, with each threshold found to within 3%. Where surfaces are compared, each has one site, chosen for its few bonds to the host, and beside a foreign atom if any is. It needn't be the easiest site. A group's atoms all get the same velocity, and the threshold for a recoil of just one of them could be quite different. A sample was searched again in other functionals. Three thresholds in r²SCAN were checked against electron-beam damage. A threshold's largest part is the energy to free an atom, which was checked by 24 elements' cohesive energies, without zero-point or spin–orbit terms. In r²SCAN those are a mean of 0.36 eV (6%) off, and the differences between elements 0.51 eV (25%), of which 94% have the right sign. The three thresholds meet the marks that were set beforehand, and those differences miss theirs, of 20%. Neither check has a surface of this sort, so it's unchecked."], "members": [{"member": "F from atom 107, with 3 bonds to Zn", "note": "Its own record lists doubts.", "r²SCAN": 5.39}, {"member": "O from atom 78, with 4 bonds to Zn", "r²SCAN": 8.73}, {"member": "Zn from atom 90, with 5 bonds to F and O", "note": "ZnF₂ leaves. Its own record lists doubts.", "r²SCAN": 5.68}, {"member": "ZnF from atom 90, with 6 bonds to F, O and Zn", "note": "ZnF₂ leaves. Its own record lists doubts.", "r²SCAN": 6.11}]}, {"quantity": "the frozen removal energy, in eV", "methods_and_checks": ["In VASP, on few k-points. The energy to take the kicked atoms far away with every atom frozen, theirs and the slab's, as single points on the r²SCAN structure. The slab and the free atoms are each neutral, and each the lowest that a few starting spins led to. The other methods start from r²SCAN's electronic states, and only rVV10 has long-range dispersion. Nothing relaxes, so it's more than a desorption energy. It can't be measured."], "members": [{"member": "F from atom 107, with 3 bonds to Zn", "note": "Its own record lists doubts.", "r²SCAN": 5.42, "r²SCAN+rVV10": 5.47, "PBEsol": 5.3, "RPBE": 4.76, "HSE06": 5.34}, {"member": "O from atom 78, with 4 bonds to Zn", "r²SCAN": 6.97, "r²SCAN+rVV10": 7.06, "PBEsol": 7.08, "RPBE": 6.04, "HSE06": 6.67}, {"member": "Zn from atom 90, with 5 bonds to F and O", "note": "Its own record lists doubts.", "r²SCAN": 8.28, "r²SCAN+rVV10": 8.51, "PBEsol": 7.77, "RPBE": 6.3, "HSE06": 8.63}, {"member": "ZnF from atom 90, with 6 bonds to F, O and Zn", "note": "Its own record lists doubts.", "r²SCAN": 8.5, "r²SCAN+rVV10": 8.79, "PBEsol": 8.0, "RPBE": 6.3, "HSE06": 8.56}], "agreement": {"margin": 0.1, "all methods": {"on_each_member's_sign": {"agree": 4, "disagree": 0}, "on_each_pair's_order": {"agree": 5, "disagree": 0, "too_close_to_tell": 1}}, "r²SCAN+rVV10 against r²SCAN": {"on_each_member's_sign": {"agree": 4, "disagree": 0}, "on_each_pair's_order": {"agree": 6, "disagree": 0}, "mean_difference": 0.165, "mean_absolute_difference_as_percent_of_the_mean_size": 2.3, "mean_absolute_difference_in_changes_between_members_as_percent_of_their_mean_size": 8.2}, "PBEsol against r²SCAN": {"on_each_member's_sign": {"agree": 4, "disagree": 0}, "on_each_pair's_order": {"agree": 6, "disagree": 0}, "mean_difference": -0.255, "mean_absolute_difference_as_percent_of_the_mean_size": 4.3, "mean_absolute_difference_in_changes_between_members_as_percent_of_their_mean_size": 21.2}, "RPBE against r²SCAN": {"on_each_member's_sign": {"agree": 4, "disagree": 0}, "on_each_pair's_order": {"agree": 5, "disagree": 0, "too_close_to_tell": 1}, "mean_difference": -1.44, "mean_absolute_difference_as_percent_of_the_mean_size": 19.8, "mean_absolute_difference_in_changes_between_members_as_percent_of_their_mean_size": 53.7}, "HSE06 against r²SCAN": {"on_each_member's_sign": {"agree": 4, "disagree": 0}, "on_each_pair's_order": {"agree": 5, "disagree": 0, "too_close_to_tell": 1}, "mean_difference": 0.0075, "mean_absolute_difference_as_percent_of_the_mean_size": 2.7, "mean_absolute_difference_in_changes_between_members_as_percent_of_their_mean_size": 19.8}}}]}